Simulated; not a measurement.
{"formula": "Y2ScZr3N6", "space_group": "C2/m", "property": "Bader charges", "method": {"name": "r²SCAN, with Bader's analysis of the density", "program": "our DFT code", "known_error": "In our tests on over 100 crystals, our DFT code's and VASP's mean charges of an element differed by 0.01 e in the median, and by about 0.3 e at most, in perchlorates, where our DFT code's match a calculation with all the electrons."}, "notes": ["A Bader charge is not an oxidation state: in a salt it's usually smaller, and in an alloy it also counts how the atoms share the space.", "Our own script averages the atoms' charges, and gives any maximum of the density on a bond between two like atoms of a non-metal or metalloid to those atoms.", "Electrons between the atoms, as in an electride, count as an atom's unless the density has a maximum there."], "structure": {"cell": {"a": 5.701, "b": 9.876, "c": 5.736, "beta": 109.35}, "sites": [["Y", "4g", 0, 0.3332, 0], ["Sc", "2a", 0, 0, 0], ["Zr", "2d", 0, 0.5, 0.5], ["Zr", "4h", 0, 0.1647, 0.5], ["N", "4i", 0.2374, 0, 0.737], ["N", "8j", 0.2498, 0.1623, 0.2628]], "relaxed_in": "r²SCAN", "starting_structure": "a calculated one from the Alexandria database"}, "values": {"mean_charges_e": {"Y": 1.83, "Sc": 1.78, "Zr": 2.1, "N": -1.96}, "mean_basin_volumes_Å3": {"Y": 12.5, "Sc": 9.5, "Zr": 11.5, "N": 13.9}}, "ground_state": {"method": "r²SCAN", "program": "our DFT code", "energy_above_hull_meV_per_atom": 21, "magnetic_order": "none"}, "run_times": {"this_property": ["Our DFT code, r²SCAN single point with Bader charges (12 atoms, 576 k-points): 13 s on 16 vCPUs (AMD EPYC)."]}}